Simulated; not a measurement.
{"formula": "MnPS4", "space_group": "C2/m", "property": "phonon spectrum", "method": {"name": "harmonic phonons by finite displacements in r²SCAN+rVV10", "program": "The DFT code for the forces and phonopy 4.13 for the interpolation, with our own scripts for the force constants and sums", "known_error": "In our tests on crystals that r²SCAN makes magnetic metals, the highest optical frequency at Γ, without any longitudinal shift, was typically 4% from the measured one and at worst 19% (12 crystals), but it gave a stable ferromagnet (hcp Co) a large imaginary mode in two programs."}, "notes": ["The force constants are from frozen waves at 6 distinct wavevectors, on a superlattice that is at least 6 Å across. The softest waves were calculated again with more k-points.", "The electrons are smeared by 0.15 eV, which weakens any anomaly that comes from the Fermi surface.", "The sums over the modes are given whether or not the crystal survives to each temperature, and leave out anharmonicity, thermal expansion, the electrons' part and the spins' part.", "The k-points can move a metal's low modes far: in our tests a denser mesh raised one by half in one metal, and made a large imaginary one real in another.", "An instability that the Fermi surface causes between the calculated wavevectors could be missed, as could a weak one to a uniform strain.", "The Debye temperature is that of a Debye spectrum with the same mean frequency, and can lie far from the usual one, which rests on the sound waves.", "The dispersion's lines are in the reciprocal axes of the conventional cell, and run from Γ up to the wave that doubles the primitive cell. A point with * is interpolated, which is least sure for the lowest branches, and can make a real mode imaginary. On a superlattice under 10 Å across, a low mode with * can be off by half or more, as one was in our test of HfVGe.", "Wavevectors q are in the reciprocal axes of the conventional cell.", "The remaining notes are on the crystal's structure and ground state.", "Without a U, r²SCAN+rVV10 can turn an insulating sulfide or selenide with moments into a metal, as r²SCAN did GaV₄S₈ in our tests, though most such metals had no gap in HSE06 either.", "r²SCAN+rVV10 can give a metal moments that are too large, or that the real one lacks, and can choose the wrong order."], "caution": "Some of these results are doubtful; see the notes after them.", "values": {"has_imaginary_modes": false, "highest_frequency_cm-1": 471, "optical_frequencies_at_gamma_cm-1": [171, 183, 221, 243, 269, 273, 276, 296, 303, 312, 320, 330, 348, 425, 464], "frequencies_at_zone_boundary_cm-1": {"q = (1, 0, 0)": [34, 35, 60, 178, 187, 232, 236, 266, 274, 280, 290, 305, 313, 313, 330, 342, 428, 471], "q = (1, 0, 1/2)": [75, 97, 130, 134, 204, 206, 211, 259, 280, 295, 305, 317, 328, 331, 355, 372, 402, 440], "q = (0, 0, 1/2)": [87, 107, 132, 136, 203, 210, 217, 255, 277, 297, 305, 318, 328, 328, 351, 380, 396, 458], "q = (1/2, 1/2, 0)": [149, 160, 169, 219, 235, 254, 266, 283, 285, 289, 293, 299, 323, 331, 345, 350, 375, 392], "q = (1/2, 1/2, 1/2)": [152, 170, 183, 195, 202, 252, 264, 277, 278, 284, 286, 294, 296, 298, 334, 335, 427, 430]}, "dispersion_cm-1": {"(ζ, 0, 0)": {"ζ = 0": [0, 0, 0, 171, 183, 221, 243, 269, 273, 276, 296, 303, 312, 320, 330, 348, 425, 464], "ζ = 1/4*": [13, 13, 23, 172, 184, 222, 243, 268, 273, 277, 295, 303, 313, 319, 330, 347, 426, 465], "ζ = 1/2*": [24, 25, 42, 174, 185, 225, 241, 267, 273, 278, 293, 304, 313, 316, 330, 345, 427, 468], "ζ = 3/4*": [31, 32, 55, 177, 186, 229, 239, 266, 274, 280, 291, 305, 313, 314, 330, 343, 428, 470], "ζ = 1": [34, 35, 60, 178, 187, 232, 236, 266, 274, 280, 290, 305, 313, 313, 330, 342, 428, 471]}, "(0, ζ, 0)": {"ζ = 0": [0, 0, 0, 171, 183, 221, 243, 269, 273, 276, 296, 303, 312, 320, 330, 348, 425, 464], "ζ = 1/4*": [82, 100, 171, 178, 227, 259, 265, 270, 285, 295, 304, 314, 315, 318, 320, 350, 385, 411], "ζ = 1/2*": [149, 161, 170, 219, 235, 254, 266, 283, 286, 287, 291, 301, 323, 332, 345, 350, 376, 391], "ζ = 3/4*": [90, 110, 173, 179, 228, 262, 268, 273, 285, 294, 301, 312, 317, 319, 319, 346, 386, 415], "ζ = 1": [34, 35, 60, 178, 187, 232, 236, 266, 274, 280, 290, 305, 313, 313, 330, 342, 428, 471]}, "(0, 0, ζ)": {"ζ = 0": [0, 0, 0, 171, 183, 221, 243, 269, 273, 276, 296, 303, 312, 320, 330, 348, 425, 464], "ζ = 1/8*": [13, 38, 60, 165, 180, 220, 246, 266, 270, 290, 299, 302, 315, 321, 333, 344, 426, 462], "ζ = 1/4*": [35, 75, 116, 149, 171, 218, 251, 257, 273, 300, 302, 310, 317, 329, 333, 349, 423, 459], "ζ = 3/8*": [64, 107, 127, 156, 165, 217, 238, 254, 276, 298, 304, 318, 324, 329, 342, 366, 410, 458], "ζ = 1/2": [87, 107, 132, 136, 203, 210, 217, 255, 277, 297, 305, 318, 328, 328, 351, 380, 396, 458]}}, "density_of_states": {"bin_width_cm-1": 25, "percent_of_modes": [0, 1, 2, 2, 3, 4, 6, 5, 5, 6, 11, 17, 14, 11, 3, 3, 6, 2, 1]}, "mean_frequency_cm-1": 270, "mean_frequency_by_element_cm-1": {"Mn": 257, "P": 289, "S": 268}, "debye_temperature_of_the_mean_frequency_K": 518, "widest_gap_cm-1": 0, "zero_point_energy_meV_per_atom": 50.2, "vibrational_free_energy_meV_per_atom": {"50 K": 50, "100 K": 49, "200 K": 39, "298 K": 20, "600 K": -76, "1000 K": -262}, "vibrational_entropy_J_per_K_mol_atoms": {"50 K": 1.0, "100 K": 4.5, "200 K": 14.1, "298 K": 22.1, "600 K": 38.2, "1000 K": 50.6}, "isochoric_heat_capacity_J_per_K_mol_atoms": {"50 K": 2.3, "100 K": 9.0, "200 K": 18.2, "298 K": 21.5, "600 K": 24.0, "1000 K": 24.6}, "isochoric_specific_heat_at_298_K_J_per_g_K": 0.602, "mean_on_site_force_constant_N_per_m": {"Mn": 247, "P": 176, "S": 147}, "rms_displacement_along_one_axis_at_298_K_Å": {"Mn": 0.077, "P": 0.088, "S": 0.084}, "rms_displacement_along_one_axis_at_0_K_Å": {"Mn": 0.04, "P": 0.049, "S": 0.048}, "rms_displacement_by_axis_at_298_K_Å": {"Mn": {"a": 0.091, "b": 0.065, "c": 0.064}, "P": {"a": 0.095, "b": 0.076, "c": 0.077}, "S": {"a": 0.092, "b": 0.077, "c": 0.079}}}, "structure": {"cell": {"a": 12.614, "b": 3.287, "c": 5.768, "beta": 116.07}, "sites": [["Mn", "2a", 0, 0, 0], ["P", "2d", 0, 0.5, 0.5], ["S", "4i", 0.1142, 0, 0.7813], ["S", "4i", 0.3881, 0, 0.7165]], "relaxed_in": "r²SCAN+rVV10", "starting_structure": "a calculated one from the Alexandria database"}, "ground_state": {"method": "r²SCAN+rVV10", "program": "dft", "energy_above_hull_meV_per_atom": 85, "magnetic_order": "antiferromagnetic"}, "notes_on_the_results": {"notes": ["The zone's boundary is listed only where a wave doubles the cell. The softest mode there has 57% of its kinetic energy on S, 26% on Mn and 17% on P, and moves the atoms mostly along b.", "The spectrum has no gap wider than 6 cm⁻¹.", "The displacements are rough, since they rest on long waves that slide layers, chains or molecules past one another.", "It's calculated as a metal, without LO–TO splitting, so if the real crystal has a gap, the top of each band of modes may be too low.", "The forces are those of its calculated antiferromagnetic order at 0 K.", "The remaining notes are on the crystal's structure and ground state.", "Another structure of this formula, one built by analogy in space group C2/m too but 16% larger in volume, lies 67 meV per atom below the crystal."]}, "run_times": {"this_property": ["r²SCAN+rVV10 single point, 67 runs (spin-polarised): from 18 s (12 atoms, 432 k-points) to 1.8 min (24 atoms, 216 k-points) on 16 vCPUs (AMD EPYC), summing to 64 min.", "phonopy, phonon spectrum and thermal properties from given force constants (6 atoms): 2 s on 4 vCPUs (Intel Xeon).", "phonopy, phonon density of states from given force constants (6 atoms): 2 s on 4 vCPUs (AMD EPYC).", "phonopy, phonon dispersion from given force constants (6 atoms): 2 s on 4 vCPUs (Intel Xeon).", "Together these used 17 vCPU-hours."]}}